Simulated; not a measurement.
{"formula": "Ni2RhIr2", "space_group": "P-3m1", "property": "magnetic ground state among collinear orders", "method": {"name": "r²SCAN", "program": "dft", "known_error": "On metals of V to Ni other than oxides and halides in our tests, it told rightly whether a magnet has a net moment or is an antiferromagnet in 82 of 96, made strong magnets' net moments 14% too large on average, and gave moments to 13 of 22 that have no magnetic order. Its competing phases and elements may have used any of our builds. Put on one zero, their energies agreed within 0.13 meV per atom in nine of ten, but about one magnetic run in fifty ended in another state."}, "notes": ["The moments are spins alone, and a site's is that within a sphere whose radius is about 0.4 of its atom's shortest bond.", "The values with spin–orbit coupling rest on a further run, with no atom moved and the spins started along c. All the others leave it out.", "Moments that are too large can reverse the polarisation's sign, as they do in iron.", "In our tests r²SCAN made most magnetic metals' net moments too large, a few by over half. A weak moment can be several times too large, and even a large one may not be real."], "caution": "Some of these results are doubtful; see the notes after them.", "values": {"magnetic_order": "ferromagnetic", "kind_of_order_is_decided_in_this_method": true, "net_moment_μB_per_formula_unit": 1.6, "magnetisation_T": 0.29, "site_moments_μB": {"Ni": 0.82, "Rh": -0.21, "Ir": 0.13}, "spin_polarisation_at_fermi_level_percent": -14, "with_spin_orbit": {"sizes_of_spin_moments_μB": {"Ni": 0.8, "Rh": 0.2}, "net_spin_moment_μB_per_formula_unit": 1.51}, "without_it_on_the_same_k_points": {"sizes_of_spin_moments_μB": {"Ni": 0.81, "Rh": 0.24}, "net_spin_moment_μB_per_formula_unit": 1.49}, "list_of_orders": [{"order": "parallel spins", "energy_meV_per_magnetic_atom": 0}, {"order": "spins opposed in none of the Ni–Ni pairs at 2.48 Å and all at 8.70 Å", "energy_meV_per_magnetic_atom": 13.4}, {"order": "spins opposed in 1/6 of the Ni–Ni pairs at 2.48 Å and 1/6 at 8.70 Å", "energy_meV_per_magnetic_atom": 18.1}, {"order": "spins opposed in 1/3 of the Ni–Ni pairs at 2.48 Å and 2/3 at 8.70 Å", "energy_meV_per_magnetic_atom": 27}, {"order": "spins opposed in all of the Ni–Ni pairs at 2.48 Å and none at 8.70 Å (0.6 μB on Ni)", "energy_meV_per_magnetic_atom": 39}]}, "structure": {"cell": {"a": 2.667, "c": 10.498}, "sites": [["Ni", "2d", "1/3", "2/3", 0.4076], ["Rh", "1a", 0, 0, 0], ["Ir", "2d", "1/3", "2/3", 0.787]], "relaxed_in": "r²SCAN", "starting_structure": "a calculated one from the Alexandria database"}, "ground_state": {"method": "r²SCAN", "program": "dft", "energy_above_hull_meV_per_atom": 76}, "notes_on_the_results": {"notes": ["By their coarse meshes of k-points, the list's energies can be several meV off.", "The polarisation is averaged over about 0.1 eV, and is negative since it favours the minority spin.", "This is the lowest state found from 12 collinear starts. The list's distances and energies, per Ni, are from rougher runs with fewer k-points, on the structure relaxed from parallel spins. With the two compared states relaxed and with the full k-points, the best other state lies 11.7 meV per Ni higher. The list leaves out further states, from +29 up."]}}